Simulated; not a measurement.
{"formula": "Cu3NpCl8", "space_group": "P-1", "property": "relaxed structure and formation energy", "method": {"name": "r²SCAN+rVV10", "program": "dft", "known_error": "On compounds of Pa to Cm in our tests, with or without rVV10, it missed over 50 measured formation enthalpies by 0.07 to 0.08 eV per atom and 147 volumes by 2.2% on average."}, "notes": ["A learned potential took the relaxation's first steps, and DFT finished it. No distortion of lower symmetry was looked for, except any that an order of spins or orbitals brings, so the crystal may be unstable against one.", "The values with spin–orbit coupling rest on a further run, with no atom moved and the spins started along c. All the others leave it out. With Pa to Cm we haven't tested the coupling's effect on the formation energy against measurement, and it can differ much between functionals and between programs.", "The hull is built from a list of measured and predicted phases of these elements, in the same method. Most of those were relaxed by a learned potential and then loosely by DFT, which in a few left the potential's cell as it was.", "In our tests the cohesive energies of 22 transition metals missed by 0.4 eV per atom on average, and a compound carries its elements' errors in proportion.", "In our tests the cohesive energies of Th to Cm missed by up to 1 eV per atom.", "The states at the Fermi level are averaged over about 0.1 eV.", "A label such as Cu1 counts that element's sites, in the structure's order.", "The formation energy is relative to fcc Cu, α-Np and Cl₂ molecules.", "Our list of phases has no other structure of this formula, so none was compared.", "r²SCAN binds monovalent Cu in halides too weakly against divalent Cu and the metal, by 0.3 to 0.5 eV for each Cu atom in our tests against measurement. So it makes the real CuCl, CuBr and CuI unstable, and halides with less Cu too stable.", "A partly filled 5f shell has several states in r²SCAN, and a calculation can end in one that is up to 0.1 eV per atom above the lowest, with another gap and another ranking of the magnetic orders.", "The moments on neptunium are the spins alone, without the orbital moment, which opposes the spin and is usually as large or larger. The real moments on neptunium, and their order, may be quite different, or they may vanish.", "Neptunium has no stable isotope, so this crystal is radioactive.", "r²SCAN puts the filled 5f levels of neptunium too high and the empty ones too low, which can close a gap, and then makes its magnetic order unreliable.", "Without a U, r²SCAN+rVV10 can turn an insulating oxide or halide with moments into a metal.", "r²SCAN+rVV10 can give a metal moments that are too large, or that the real one lacks, and can choose the wrong order."], "values": {"formation_energy_eV_per_atom": -1.302, "energy_above_hull_meV_per_atom": 56, "cohesive_energy_eV_per_atom": 3.62, "band_gap_eV": 0.0, "states_at_fermi_level_per_eV_per_atom": 0.47, "unenhanced_sommerfeld_coefficient_mJ_per_K2_per_mol_of_atoms": 1.11, "density_g_per_cm3": 4.38, "volume_Å3_per_atom": 22.49, "magnetic_order": "ferrimagnetic", "kind_of_order_is_decided_in_this_method": true, "net_moment_μB_per_formula_unit": 2.0, "formation_energy_with_spin_orbit_eV_per_atom": -1.298, "band_gap_with_spin_orbit_eV": 0.0, "states_at_fermi_level_with_spin_orbit_per_eV_per_atom": 0.48, "dimensions_of_bonding": 3, "is_polar": false, "nearest_neighbours_Å": {"Cu–Cl": 2.29, "Np–Cl": 2.58}, "neighbours": {"Cu1": "6 Cl (2 at 2.29, 2 at 2.44 and 2 at 2.86 Å) [CuCl₆ octahedron, uneven bonds, angles 85 to 95°]", "Cu2": "6 Cl (2 at 2.31, 2 at 2.48 and 2 at 2.67 Å) [CuCl₆ octahedron, uneven bonds, angles 84 to 96°]", "Cu3": "6 Cl (2 at 2.29, 2 at 2.61 and 2 at 2.84 Å, the nearest two 180° apart) [CuCl₆ octahedron, uneven bonds, angles 85 to 95°]", "Np": "6 Cl (2 at 2.58, 2 at 2.62 and 2 at 2.63 Å) [NpCl₆ octahedron]", "Cl1": "3 Cu (1 at 2.29, 1 at 2.31 and 1 at 2.84 Å, the nearest two 100° apart)", "Cl2": "1 Np at 2.58 Å and 2 Cu at 2.61 and 2.67 Å", "Cl3": "2 Cu at 2.44 and 2.48 Å and 1 Np at 2.63 Å", "Cl4": "2 Cu at 2.29 and 2.86 Å and 1 Np at 2.62 Å"}, "shortest_distances_of_other_pairs_Å": {"Cu–Cu": 3.52, "Cu–Np": 3.52}, "lowest_mixture_of_other_formulas": [{"formula": "CuCl2", "space_group": "C2/m", "share_of_atoms": 0.375, "formation_energy_eV_per_atom": -0.804, "structure_is_from": "the Materials Project"}, {"formula": "NpCl3", "space_group": "P6_3/m", "share_of_atoms": 0.333, "formation_energy_eV_per_atom": -2.533, "structure_is_from": "the Materials Project"}, {"formula": "Cu3Cl4", "space_group": "I-42m", "share_of_atoms": 0.292, "formation_energy_eV_per_atom": -0.725, "structure_is_from": "OQMD"}], "energy_above_that_mixture_meV_per_atom": 56}, "structure": {"cell": {"a": 6.008, "b": 7.044, "c": 7.254, "alpha": 118.28, "beta": 92.01, "gamma": 91.58}, "sites": [["Cu", "1a", 0, 0, 0], ["Cu", "1c", 0, 0.5, 0], ["Cu", "1f", 0.5, 0, 0.5], ["Np", "1h", 0.5, 0.5, 0.5], ["Cl", "2i", 0.2076, 0.8226, 0.1354], ["Cl", "2i", 0.2412, 0.3259, 0.6616], ["Cl", "2i", 0.2461, 0.3249, 0.1509], ["Cl", "2i", 0.2715, 0.8492, 0.6465]], "relaxed_in": "r²SCAN+rVV10", "before_relaxation": {"source": "a calculated one from the Alexandria database", "space_group": "P-1", "cell": {"a": 6.654, "b": 7.055, "c": 7.653, "alpha": 115.43, "beta": 94.58, "gamma": 93.56}, "sites": [["Cu", "1a", 0, 0, 0], ["Cu", "1c", 0, 0.5, 0], ["Cu", "1f", 0.5, 0, 0.5], ["Np", "1h", 0.5, 0.5, 0.5], ["Cl", "2i", 0.1731, 0.8142, 0.115], ["Cl", "2i", 0.2546, 0.3316, 0.644], ["Cl", "2i", 0.2639, 0.3434, 0.175], ["Cl", "2i", 0.3065, 0.8407, 0.627]]}}, "notes_on_the_results": {"notes": ["Through their 6 Cl, Cu1 and Cu2 each share edges with 2 Cu, and corners with 4 Cu (Cu–Cl–Cu 126 to 137°) and 4 Np. Through its 6 Cl, Cu3 shares edges with 2 Np, and corners with 8 Cu (Cu–Cl–Cu 126 to 137°). Through its 6 Cl, Np shares edges with 2 Cu, and corners with 8 Cu.", "The crystal's strongest bonds, judged by their lengths, formed layers before its relaxation, and now form a three-dimensional network. A bond that joins them, Cu–Cl, has shortened from 3.15 to 2.67 Å."]}, "run_times": {"relaxation_and_ground_state": ["The learned potential PET-OMat, first guess at the structure, which DFT may not use (12 atoms): 8 s on 4 vCPUs (Intel Xeon).", "r²SCAN+rVV10 single point, 48 runs: from 35 s (12 atoms, 100 k-points, spin-polarised, light settings) to 16 min (24 atoms, 168 k-points, spin-polarised) on 16 vCPUs, summing to 2.5 h.", "r²SCAN+rVV10 relaxation, 3 runs (spin-polarised): from 8.3 min (12 atoms, 150 k-points, 8 steps) to 51 min (24 atoms, 168 k-points, 6 steps) on 16 vCPUs, summing to 68 min.", "r²SCAN+rVV10 single point with band energies, 2 runs (12 atoms, 336 k-points, spin-polarised): 5.1 min (bands at 67 k-points) and 6.5 min (bands at 454 k-points) on 16 vCPUs (Intel Xeon).", "r²SCAN+rVV10 single point with density of states (12 atoms, 80 k-points, 640-point k-mesh for the density of states, spin-polarised): 96 s on 16 vCPUs (AMD EPYC).", "r²SCAN+rVV10+SOC single point with density of states (12 atoms, 80 k-points, 640-point k-mesh for the density of states): 14 min on 16 vCPUs (Intel Xeon).", "Together these used 66 vCPU-hours."]}}